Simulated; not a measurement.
{"property": "adsorption energy", "adsorbate": "InMe3", "adsorbate_name": "trimethylindium", "adsorbate_formula": "C3H9In", "surface": "bare TiC(100)", "series": ["Adsorption of the compounds MMe3 on bare TiC(100), changing the central atom M", "Adsorption of InMe3 on the bare (100) faces of cubic nitrides and carbides, changing the compound"], "definition": "The energy of the slab with one adsorbate, less those of the relaxed clean slab and the free adsorbate, so that a negative one means binding. It has no zero-point, thermal or spin–orbit term.", "method": "Plane-wave PAW DFT, with a dipole correction and Gaussian smearing of 0.2 eV, extrapolated to none. r²SCAN+rVV10 relaxed the slabs at a cutoff of 570 eV with a shifted 2×2 mesh, and their energies are single points with a Γ-centred 3×3 mesh. rev-vdW-DF2 and vdW-DF2 each relaxed the lowest structure and its references again, with no search of its own (so a looser form may be lower in it) and with the slab scaled to its own lattice, at 510 eV (570 for vdW-DF2). The free adsorbate is in a box, at Γ with 0.01 eV of smearing, relaxed from a conformer that the learned potential OrbMol chose. The DFT code's cutoffs are the middle of a smooth edge, and its single points have its search for lower electronic states. The slab's runs have no spin.", "slab": "The slab was cut from the bulk crystal, with 4 atomic layers. The lowest 2 are held at the bulk's places. Its cell has 52 Ti and 52 C, and one adsorbate on one side, which is 0.82 per nm².", "search": "The learned potential PET-MAD with D3 and another learned potential proposed poses from 240 starts and 48 further moves. DFT took a few steps in 11 trials, and went on to relax 6. The search was for the whole molecule, and didn't look for its reactions, whose products may lie much lower. Starts were put in contact, so a barrier may lie between the gas and a structure here.", "known_errors": "Against 5 measured energies of small molecules on RuO₂, IrO₂ and TiN, r²SCAN+rVV10 failed our check. It missed them by 0.47 eV on average (41% of their mean), mostly binding too strongly. The other methods' errors in the energies were 31% in rev-vdW-DF2, 17% in vdW-DF2 and 36% in RPBE. None of those adsorbates had In. Against the RPA on its own structures, on Cu, Ru, Mo and TiN, r²SCAN+rVV10 bound molecules more strongly by 0.42 eV on average (44%, in 38 cases), and atoms and radicals by 0.45 eV (12%, in 17). rev-vdW-DF2 did so by 21% and 13%. In 70 random cases, two searches that were at least as thorough as this one differed by over 0.05 eV in five (by up to 1.2 eV, or about 50%), and in a sixth only one of them found a minimum with the molecule whole. So a lower structure is missed in a few per cent or more. In 25 cases, 1.3 to 2 times the area moved the energy by 0.02 eV on average (1%), and 0.19 at most. On ten metallic faces two more held layers moved CO's and O's energies by 0.06 eV on average (2%), and by 0.13 at most.", "adsorption_energy_eV": {"r²SCAN+rVV10": -1.46, "rev-vdW-DF2": -1.21, "vdW-DF2": -0.81}, "agreement": "The 3 functionals agree on the sign. They span 0.65 eV, or 45% of r²SCAN+rVV10's value.", "lower_product_from_another_start": {"about": "So in r²SCAN+rVV10 the whole adsorbate is at best metastable. The barrier to this wasn't calculated and may be high, and other products may lie lower.", "binding": "It is split into C2H6In (bonded to the surface's C) and CH3 (bonded to the surface's C and Ti). Within the adsorbate 1 In–C bond opened.", "energy_from_the_same_zero_eV": {"r²SCAN+rVV10": -1.92, "rev-vdW-DF2": -1.7, "vdW-DF2": -0.96}}, "log10_of_the_desorption_rate_per_s": {"about": "Only an estimate, which takes the binding energy for the barrier. Its prefactor of 1e16 per second is assumed, and could be off by two or three powers of ten. Each 0.1 eV of error in the energy is about another, and r²SCAN+rVV10 mostly binds too strongly, so the true rate is probably higher, and may lie outside the range. A reaction may come first.", "150 °C": {"r²SCAN+rVV10": -1, "range_over_the_functionals": [-1, 6]}, "300 °C": {"r²SCAN+rVV10": 3, "range_over_the_functionals": [3, 9]}}, "in_r²SCAN+rVV10": {"geometry": {"about": "A bond here is a distance within 0.4 Å of the sum of two covalent radii, or 0.3 Å with H.", "binding": "Its In is bonded to 1 C of the surface.", "bonds_to_the_surface": {"adsorbate In (which had bonds to 3 C) to surface C (which had bonds to 5 Ti)": {"ang": [2.37], "bond_index_ICOBI": [0.46]}}, "height_of_its_lowest_In_over_the_outermost_C_and_Ti_ang": 2.42, "its_most_changed_bonds_free_and_adsorbed_ang": {"In–C": [[2.169, 2.215], [2.169, 2.213], [2.169, 2.185]]}, "angles_free_and_adsorbed_deg": {"at its bonded In": [[119.3, 120.0, 120.7], [110.3, 114.2, 115.1]]}, "largest_move_in_the_slab_but_for_H_ang": {"Ti": 0.07}, "shortest_distance_to_its_periodic_images_ang": 5.6}, "parts_of_the_energy_eV": {"straining_the_slab": 0.08, "straining_the_adsorbate": 0.42, "between_its_periodic_images_without_the_slab": 0.0, "joining_the_two_in_those_shapes": -1.96}, "rVV10's_term_within_the_whole_eV": -0.52, "bader_charges_e": {"net_on_the_adsorbate's_atoms": -0.16, "at_its_closest_bonds_before_and_after": {"adsorbate In (which had bonds to 3 C)": [1.23, 1.18], "surface C (which had bonds to 5 Ti)": [-1.74, -1.81]}}, "dipole_of_the_free_adsorbate_debye": 0.01, "work_function_clean_and_covered_eV": [4.51, 4.6], "d_band_centre_of_the_clean_site_from_the_fermi_level_eV": {"Ti": 1.78}, "structure": {"about": "In Å, from the slab's nearest atom, with z along the outward normal.", "cell_ang": [[11.016, 0.0, 0.0], [0.0, 11.016, 0.0], [0.0, 0.0, 28.0]], "adsorbate": ["In 0.56 -1.92 2.41", "C -0.58 -3.56 3.28", "H -0.54 -3.46 4.37", "H -0.16 -4.54 3.01", "H -1.63 -3.54 2.97", "C -0.27 0.09 2.82", "H -1.31 -0.03 3.12", "H -0.22 0.94 2.14", "H 0.33 0.39 3.69", "C 2.74 -1.96 2.84", "H 2.79 -1.31 3.72", "H 3.02 -2.97 3.11", "H 3.51 -1.57 2.16"], "nearest_atoms_of_the_slab": ["Ti 0.00 0.00 0.00", "Ti 2.57 -1.72 0.00", "C 0.43 -2.15 0.05", "C -0.42 2.12 0.02", "C 4.69 -1.29 0.02", "C 2.99 -3.85 0.03", "C -2.12 -0.44 0.03", "C -1.27 -4.69 0.01", "Ti -1.70 -2.57 -0.07", "C 2.14 0.42 0.04", "Ti 0.86 -4.28 -0.07", "Ti -2.54 1.68 -0.08", "Ti 5.10 -3.42 -0.07", "Ti 1.71 2.53 -0.07", "Ti 4.25 0.83 -0.07", "C -3.80 -2.99 0.03", "C 1.28 -6.38 0.03", "Ti -3.38 -5.11 -0.07", "Ti -0.84 -6.80 -0.08"]}}, "as_the_other_functionals_relaxed_it": {"rev-vdW-DF2": {"lattice_longer_by_percent": 0.0, "bond_from_its_In_to_C_ang": 2.4}, "vdW-DF2": {"lattice_longer_by_percent": 2.0, "binding": "Its In is near enough to the surface's Ti for a long or partial bond.", "distance_from_its_In_to_Ti_ang": 3.4}}, "orbital_levels_from_the_vacuum_eV": {"about": "An empty level within 1.2 eV of the vacuum is left out.", "r²SCAN+rVV10": {"free_adsorbate": {"highest_filled": -6.04, "lowest_empty": -1.29}}}, "runs_below": "They are those on the slab with its adsorbate, and any that ran out of memory. The references' had like inputs, and are left out with their warnings. The first steps were stopped after six on purpose, which the DFT code can call a failure.", "run_times": ["relaxations with a learned potential, and not DFT (117 atoms): 36 s on one shared H100.", "search for poses with the learned potential PET-MAD-S 1.6.0 and D3 (117 atoms): 1,358 s on 16 vCPUs (AMD EPYC).", "r²SCAN+rVV10 first steps from several poses in the DFT code, 4 runs (117 atoms): 189 to 1,628 s each on 8 vCPUs (AMD EPYC, Intel Xeon).", "r²SCAN+rVV10 relaxation, 5 runs (117 atoms): 87 to 1,695 s each on 8 vCPUs (AMD EPYC, Intel Xeon).", "r²SCAN+rVV10 single point, 2 runs (117 atoms): 181 to 536 s each on 16 vCPUs (AMD EPYC).", "rev-vdW-DF2 relaxation, 2 runs (117 atoms): 420 to 3,136 s each on 8 vCPUs (Intel Xeon).", "rev-vdW-DF2 single point, 2 runs (117 atoms): 66 to 115 s each on 16 vCPUs (AMD EPYC, Intel Xeon).", "vdW-DF2 relaxation, 2 runs (117 atoms): 466 to 1,896 s each on 8 vCPUs (AMD EPYC, Intel Xeon).", "vdW-DF2 single point, 2 runs (117 atoms): 64 to 174 s each on 16 vCPUs (AMD EPYC, Intel Xeon).", "run in the DFT code that needed more memory: 390 s on 8 vCPUs (AMD EPYC)."]}